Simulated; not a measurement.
{"material": "amorphous Sn₆₅In₂₀W₁₅ oxide", "family": "amorphous oxide semiconductors", "design": {"base": "Sn", "second": "In", "second_percent": 20, "third": "W", "third_percent": 15, "fourth": null, "fourth_percent": 0}, "nominal_atomic_percent": {"In": 6.56, "O": 67.21, "Sn": 21.31, "W": 4.92}, "method": "The learned potential PET-MAD-S 1.6 cooled 6 melts of about 99 atoms (starting temperature 3400 to 3800 K) at 74 to 84 K/ps, with its pressure corrected to DFT's, to 45% of their starting temperature, and then to 300 K in a few ps. r²SCAN+rVV10 then relaxed each glass's atoms and volume at 0 K. Springs kept the hot anions from pairing. So fast a quench leaves more disorder than a real glass has, and the composition may really crystallise or unmix. VASP then calculated the cells in r²SCAN+rVV10 at one k-point, without spin. A cell counts as relaxed if no force is over 0.15 eV/Å. A learned potential proposes how the ions follow a strain or a field, and directions in which it slides are pinned. That can leave one cell's modulus a fifth too high. The moduli are Voigt's averages, an upper bound. Neighbours are counted within 1.32 times the cation's usual distance to its three nearest anions, and their means are over the cations. The mean bond length averages each kind of bond's median. The formation energy is from the elements' crystals and molecules, whose runs had their own cutoff and k-meshes, with no correction. The electrons' responses are plain r²SCAN's. ε∞ is from our DFT code, by perturbation theory on a 3×3×3 mesh, with the cells as VASP had relaxed them. The ions' part of κ is VASP's, with Born charges from a finite field at one k-point. The spectrum is VASP's, of independent electrons on a 3×3×3 mesh, with the empty bands raised by HSE06's shift. Tauc's line is fitted where α is 30,000 to 200,000 per cm, and no gap is given where it ends well below the cells' lowest transitions. The index is at 633 nm, from our DFT code's ε∞, with that spectrum's dispersion.", "check_against_measurements": {"summary": "Against measurements on dense films and bulk glasses of oxides and oxynitrides, this method's mean error, and its root-mean-square error in a change, were: density 1% low and 5% (45 cases); Young's modulus 18% low and 21% (29 cases); index 1% high and 3% (34 cases); dielectric constant κ 3% low and 37% (76 cases); Tauc gap 13% low and 23% (31 cases, and 1 with no value). Over amorphous materials of all sorts, they were 1% high and 2% for 50 bond lengths, and 1% high and 13% for 53 coordination numbers. No formation energy or thermal conductivity was compared. Those cases had ε∞ from VASP's finite field at one k-point, so the index and κ with our DFT code's ε∞ haven't been compared with measurements.", "properties": {"density": {"bar": "met", "least_change_taken_as_resolved": "12%"}, "Young's modulus": {"bar": "missed, with an error in a change of 21% (23% among films), against a bar of 11% and 64% for predicting no change", "least_change_taken_as_resolved": "26%"}, "refractive index": {"bar": "missed, with an error in a change of 4.1% among films, against a bar of 3.5% and 19% for predicting no change", "least_change_taken_as_resolved": "7%"}, "dielectric constant κ": {"bar": "missed, with an error in a change of 37% (45% among films), against a bar of 15% and 90% for predicting no change", "least_change_taken_as_resolved": "57%"}, "mean bond length": {"bar": "missed, with an error in a change of 2.7% among films, against a bar of 2% and 22% for predicting no change", "least_change_taken_as_resolved": "4%"}, "mean coordination number": {"bar": "missed, with an error in a change of 13% (15% among films), against a bar of 10% and 69% for predicting no change", "least_change_taken_as_resolved": "17%"}}}, "density_g_per_cm3": {"mean": 6.585, "standard_error": 0.04, "cells": 6}, "youngs_modulus_gpa": {"mean": 97.109, "standard_error": 6.629, "cells": 5}, "refractive_index": {"mean": 2.103, "standard_error": 0.012, "cells": 4}, "static_dielectric_constant": {"mean": 14.493, "standard_error": 0.811, "cells": 4}, "tauc_gap_ev": {"mean": 2.982, "standard_error": 0.016, "cells": 4}, "mean_coordination": {"mean": 5.708, "standard_error": 0.038, "cells": 6}, "mean_bond_length_angstrom": {"mean": 2.046, "standard_error": 0.003, "cells": 6}, "formation_energy_ev_per_atom": {"mean": -1.826, "standard_error": 0.007, "cells": 6}, "reuss_lower_bound_on_youngs_modulus_gpa": 75.348, "neighbours": {"In": {"O": {"number": 5.737, "median_distance_angstrom": 2.153}}, "O": {"In": {"number": 0.544, "median_distance_angstrom": 2.153}, "Sn": {"number": 1.825, "median_distance_angstrom": 2.055}, "W": {"number": 0.406, "median_distance_angstrom": 1.861}}, "Sn": {"O": {"number": 5.764, "median_distance_angstrom": 2.055}}, "W": {"O": {"number": 5.433, "median_distance_angstrom": 1.861}}}, "spectrum": {"note": "Near and below the gap it includes the defect states that so fast a quench leaves.", "photon_energy_ev": [2.0, 2.5, 3.0, 3.5, 4.0, 4.5, 5.0, 5.5, 6.0], "epsilon_2": [0.0, 0.007, 0.063, 0.295, 0.682, 1.161, 1.87, 2.527, 3.057]}, "notes_on_the_results": {"remarks": ["Cell 3 gave no elastic constants. They came out unstable, which this method's noise can cause.", "HSE06's highest filled and lowest empty levels at Γ, which may be a defect's, lie 2.42, 2.73, 2.67, 2.82 eV apart in the cells. It puts the six levels on each side of the gap 1.10 eV further apart, on average, than r²SCAN does.", "Tauc's line is fitted to the cells' mean r²SCAN spectrum of independent electrons, raised by that much, where α is 30,000 to 200,000 cm⁻¹. α first reaches 10,000 cm⁻¹ at 3.25 eV and 100,000 cm⁻¹ at 4.45 eV.", "The cells' own indices are 2.126, 2.120, 2.081, 2.085, and those cells' mean density is 6.533 g/cm³."]}, "run_times": ["r²SCAN response to a field in our DFT code, 4 runs (98 to 103 atoms): 30 to 35 s each on one H100."]}